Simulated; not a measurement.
{"formula": "RbHgSbSe3", "space_group": "P2_1/c", "property": "band gap under pressure", "method": {"name": "r²SCAN+rVV10, from cells of slightly less and more volume with the shape and atoms relaxed, at 0 K", "program": "dft", "known_error": "In our tests of r²SCAN on nine mostly stiff crystals without moments, the gap's dE/d ln V was on average 1.0 eV from the measured one and its dE/dP 7 meV per GPa, though a soft crystal's error per GPa can be many times that."}, "notes": ["The slopes leave out spin–orbit coupling, which can change them.", "The remaining notes are on the crystal's structure and ground state.", "The gap in r²SCAN+rVV10 is typically 20 to 30% too narrow, by our tests."], "caution": "Some of these results are doubtful; see the notes after them.", "structure": {"cell": {"a": 7.716, "b": 11.276, "c": 8.885, "beta": 106.77}, "sites": [["Rb", "4e", 0.0083, 0.2364, 0.3786], ["Hg", "4e", 0.411, 0.7488, 0.4779], ["Sb", "4e", 0.4367, 0.0014, 0.2334], ["Se", "4e", 0.2241, 0.5504, 0.4558], ["Se", "4e", 0.2233, 0.5519, 0.9044], ["Se", "4e", 0.3647, 0.2295, 0.2165]], "relaxed_in": "r²SCAN+rVV10", "starting_structure": "a measured one from the Crystallography Open Database"}, "values": {"gap_slope_with_pressure_meV_per_GPa": -23.2, "gap_slope_with_log_volume_eV": 0.44, "least_direct_gap_slope_with_log_volume_eV": -0.29, "hydrostatic_bulk_modulus_GPa": 18.8}, "ground_state": {"method": "r²SCAN+rVV10", "program": "dft", "energy_above_hull_meV_per_atom": 0, "band_gap_eV": 1.31, "band_gap_with_spin_orbit_eV": 1.31, "magnetic_order": "none"}, "notes_on_the_results": {"notes": ["With 2% less and more volume (steps of 0.02 in ln V), and the shape and atoms relaxed, the pressure changes by +0.40 and −0.35 GPa, which is a bulk modulus of 18.8 GPa. Each 1% of volume changes a by 0.47%, b by 0.27% and c by 0.24%, and the angles too.", "The r²SCAN+rVV10 gap changes by −10 meV when squeezed and by +8 meV when stretched, so dE/d ln V is 0.44 eV and dE/dP is −23.2 meV per GPa.", "The least direct gap changes by +4 meV when squeezed and by −7 meV when stretched, so its dE/d ln V is −0.29 eV and its dE/dP is 15.2 meV per GPa.", "A slope of under 1 eV in the volume is within the method's error, so even its sign is unsure."]}, "run_times": {"this_property": ["r²SCAN+rVV10 relaxation in a fixed cell, 9 runs (24 atoms, 60 k-points): from 26 s (3 steps) to 96 s (5 steps) on 16 vCPUs, summing to 6.9 min.", "r²SCAN+rVV10 single point with band energies, 3 runs (24 atoms, 12 k-points, bands at 57 k-points): 20 to 54 s each on 16 vCPUs, summing to 1.7 min.", "Together these used 2.3 vCPU-hours."]}}